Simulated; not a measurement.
{"formula": "CaEuI4", "space_group": "P2/m", "property": "effective masses", "method": {"name": "r²SCAN+rVV10 without spin–orbit coupling or phonons, as the bare bands' conductivity masses, averaged over each edge's carriers at 300 K", "program": "The DFT code and BoltzTraP2 26.3.1", "known_error": "We have no test on magnets or on bands as narrow as its holes', whose masses depend strongly on the functional, and whose real carriers often hop as small polarons."}, "notes": ["The layers lie in the ab plane.", "A carrier's mass is the harmonic mean over directions.", "The distance to the next band is the least at one k-point, among the states within 0.1 eV of the edge.", "A density-of-states mass is that of one band with both spins which would hold as many carriers.", "Spin–orbit coupling on its heavy atoms can change the masses markedly.", "The moments are held in their order, which a real crystal may have lost at 300 K. Another order, even of nearly the same energy, can halve or double a heavy mass.", "Values are capped at 50 mₑ. A heavier mass is only rough, and the interpolation's noise can make it far too light.", "r²SCAN+rVV10 puts europium's filled 4f states too high, so the holes here may be theirs where a real crystal's aren't.", "Coordinates of k are in the reciprocal axes of the conventional cell.", "The remaining notes are on the crystal's structure and ground state.", "r²SCAN can make the volume of a compound of divalent Eu 5% too small.", "r²SCAN puts europium's filled 4f states too high, so the real gap may be much wider than r²SCAN's.", "With spin–orbit coupling a gap in r²SCAN+rVV10 is usually too narrow, so it needn't be nearer the real one than the gap without.", "r²SCAN+rVV10 can choose the wrong magnetic order, or give one to a crystal that really has none."], "caution": "Some of these results are doubtful; see the notes after them.", "values": {"electron_mass_mₑ": 0.62, "electron_masses_by_direction_mₑ": {"along b": 0.43, "at 15° from the normal to the bc plane": 0.65, "at 15° from c": 1.0}, "electron_mass_within_layers_mₑ": 0.55, "electron_density_of_states_mass_mₑ": 0.59, "effective_density_of_conduction_states_at_300_K_per_cm3": 1.1e+19, "conduction_bottom_at": "Γ", "distance_to_the_next_conduction_band_of_its_spin_eV": 0.06, "distance_to_the_conduction_bottom_of_the_other_spin_eV": 0.3, "hole_mass_mₑ": 27, "hole_masses_by_direction_mₑ": {"along b": 9.8, "at 14° from the normal to the bc plane": "over 50", "at 14° from c": "over 50"}, "hole_mass_within_layers_mₑ": 19, "hole_density_of_states_mass_mₑ": 16, "effective_density_of_valence_states_at_300_K_per_cm3": 1.5e+21, "valence_top_at": "zone-boundary point k = (0, 0, 0.5)", "distance_to_the_next_valence_band_of_its_spin_eV": 0.0, "distance_to_the_valence_top_of_the_other_spin_eV": 2.57}, "structure": {"cell": {"a": 7.918, "b": 4.557, "c": 7.48, "beta": 110.5}, "sites": [["Ca", "1a", 0, 0, 0], ["Eu", "1e", 0.5, 0.5, 0], ["I", "2m", 0.2385, 0, 0.7426], ["I", "2n", 0.2421, 0.5, 0.2535]], "relaxed_in": "r²SCAN+rVV10", "starting_structure": "a calculated one from the Alexandria database"}, "ground_state": {"method": "r²SCAN+rVV10", "program": "dft", "energy_above_hull_meV_per_atom": 10, "magnetic_order": "ferromagnetic", "kind_of_order_is_decided_in_this_method": false}, "notes_on_the_results": {"notes": ["The valence band comes within 0.02 eV of its top at Γ too.", "Holes, whose edge lies at the zone-boundary point k = (0, 0, 0.5): 9.78 mₑ along b, 170 at 14° from the normal to the bc plane and 450 at 14° from c, with a harmonic mean of 27.2. Within the layers the mass runs from 9.78 mₑ along b to 220 along a, with a harmonic mean of 18.7, or 16.4 with the heavier counted as 50. Their band comes within 0.02 eV of that edge at Γ, where the gap counts as direct. Their density-of-states mass, that of one band with both spins which would hold as many carriers as all their valleys do, is 15.6 mₑ. At the edge's own wavevector, the next band of its spin lies 0.05 eV lower. Among the states within 0.1 eV of the edge, that vertical distance falls to zero. The other spin's edge lies about 2.57 eV lower.", "The gap of these bands, 1.03 eV, is well under HSE06's, 3.07, so their edges may be other states than the real ones, or have other shapes.", "The remaining notes are on the crystal's structure and ground state.", "The magnetic order is undecided, since the lowest states are too close to rank with confidence.", "The gap depends on the order: in r²SCAN+rVV10 and on the same k-points, another state, with opposed spins and no net moment, has a gap that is 0.10 eV wider."]}, "run_times": {"this_property": ["r²SCAN+rVV10 single point with band energies, 7 runs (6 atoms, 160 k-points, spin-polarised): from 9 s (bands at 1 k-point) to 36 s (bands at 91 k-points) on 16 vCPUs, summing to 2.4 min.", "BoltzTraP2, band interpolation and Boltzmann transport (6 atoms, 11 bands, 670 irreducible k-points): 44 s on 4 vCPUs (AMD EPYC).", "Together these used 41 vCPU-minutes."]}}